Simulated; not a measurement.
{"formula": "Zn3SeS2", "space_group": "Cc", "property": "point defect", "of": {"defect": "F on Se's site"}, "method": {"name": "DD-RSH-CAM supercell at one k-point, with the atoms held where r²SCAN left them after a search in PBEsol, and corrected for its size", "program": "VASP 6.6.1, with our DFT code for the band gap and the permittivities, and pydefect 0.10.1 for the correction", "known_error": "Seventeen donors' levels were 0.19 eV from measured ones on average, but the six deeper than 0.1 eV were 0.4 off and the worst 1.7."}, "notes": ["VASP then ran DD-RSH-CAM on four of the defect's structures and on the perfect cell, with the atoms held. Those are the states that were stable in r²SCAN or might become so, and the hybrid hasn't tested any other charge. The valence-band top is the perfect cell's highest level, moved by r²SCAN's step from its k-point to the true top, and the gap of 3.7 eV is DD-RSH-CAM's by our DFT code. DD-RSH-CAM's share of exact exchange falls from 100% at short range to 17% at long range, which is the inverse of the crystal's electronic permittivity, and is half way between at 0.4 Å.", "Only the nearest neighbours are listed, so longer bonds may be left out.", "The remaining notes are on the crystal's structure and ground state.", "The gap in r²SCAN is typically 20 to 30% too narrow, by our tests."], "values": {"host_band_gap_eV": 3.65, "stable_charges": [1, -1], "transition_levels": [{"charges": "+1/-1", "above_valence_band_eV": 2.77, "below_conduction_band_eV": 0.88}]}, "structure": {"cell": {"a": 6.712, "b": 11.63, "c": 6.71, "beta": 109.46}, "sites": [["Zn", "4a", 0, 0.0828, 0], ["Zn", "4a", 0.0152, 0.2437, 0.5009], ["Zn", "4a", 0.0183, 0.4102, 0.0132], ["Se", "4a", 0.386, 0.0848, 0.1288], ["S", "4a", 0.3857, 0.2524, 0.6301], ["S", "4a", 0.3865, 0.417, 0.1297]], "relaxed_in": "r²SCAN", "starting_structure": "a calculated one from the Alexandria database"}, "ground_state": {"method": "r²SCAN", "program": "our DFT code", "energy_above_hull_meV_per_atom": 6, "magnetic_order": "none"}, "notes_on_the_results": {"notes": ["Charges from +1 to −1 were calculated, in a supercell of 48 atoms whose images lie 10.3 Å apart. There, at one mean-value k-point, away from Γ, VASP relaxed 13 defect structures with PBEsol, and then, with r²SCAN, the best at each charge that the defect held. A relaxation stops, often at its first step in the second functional, once it is predicted to gain under 4 meV more in the first or 8 meV in the second, and that gain is counted. One that runs out of steps may have up to 50 meV left. The size correction (after Kumagai and Oba) uses a static permittivity of 8.9.", "As the Fermi level rises through the gap, the defect's charge goes from +1 to −1. (+1/−1) lies 2.77 eV above the valence-band top and 0.88 eV below the conduction-band bottom. It takes more than one electron at once (negative U), and there the charge 0 lies 0.29 eV higher.", "Counting from the valence-band top, the study from r²SCAN's energies, in HSE06's gap of 3.0 eV, has (+1/−1) at 2.24 eV. That puts (+1/−1) 0.74 eV below HSE06's conduction-band bottom.", "At a charge of +1, it has 2 Zn at 2.05 Å, where Se had 4 Zn at 2.44 Å (of which 2 Zn are now 2.99 to 3.35 Å away), and lies 0.6 Å off the site. At a charge of −1, it has 2 Zn at 1.98 Å, where Se had 4 Zn at 2.44 Å (of which 2 Zn are now 2.88 to 2.91 Å away), and lies 1.2 Å off the site, and 2 Zn atoms have moved 0.7 to 0.8 Å towards the defect's site."]}, "run_times": {"this_property": ["Our DFT code, r²SCAN DFPT permittivity and Born charges with their ground state (12 atoms, 4×4×4 k-mesh, further k-points of its own for the field's response): 42 s on 16 vCPUs (AMD EPYC).", "Our DFT code, RPA@r²SCAN dielectric matrix at one q-point with its ground state (12 atoms, 3 k-points, 1,030 empty bands, 150 eV screening cutoff): 44 s on 16 vCPUs (AMD EPYC).", "Our DFT code, DD-RSH-CAM single point (12 atoms, 36 k-points): 2.1 min on 16 vCPUs (AMD EPYC).", "Our DFT code, DD-RSH-CAM's screened stand-in single point with band energies (12 atoms, 36 k-points, bands at 1 k-point): 2.0 min on 16 vCPUs (AMD EPYC).", "Our DFT code, r²SCAN single point (12 atoms, 36 k-points): 7 s on 4 vCPUs (Intel Xeon 6975P-C).", "Our DFT code, HSE06 single point with band energies (12 atoms, 36 k-points, bands at 1 k-point): 80 s on 16 vCPUs (AMD EPYC).", "Our DFT code, r²SCAN single point with band energies (12 atoms, 100 k-points, bands at 4 k-points): 27 s on 4 vCPUs (AMD EPYC).", "Our DFT code, r²SCAN DFPT Γ-point phonons, permittivity and Born charges with their ground state (12 atoms, 4×4×4 k-mesh, further k-points of its own for the field's response): 79 s on 16 vCPUs (AMD EPYC).", "pydefect, finite-size charge corrections, 20 runs: 2 to 3 s each on 4 vCPUs, summing to 42 s.", "Its runs, timed or not, include those on the perfect crystal, and the semilocal search for the defect's structures."]}}